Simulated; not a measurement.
{"formula": "Lu2V2O7", "space_group": "Fd-3m", "property": "surface energy and work function", "of": {"face": "(3 3 1)", "terminations": ["O, with O at 0.10 Å, 2 Lu (out of Lu3VO4) at 0.38 Å and O at 0.67 Å beneath it as cut", "LuVO4 (out of Lu3VO4), with 2 O at 0.56 Å beneath it as cut"]}, "method": {"name": "r²SCAN on a slab", "program": "dft", "known_error": "In our r²SCAN tests on four faces of Fe and Ni, work functions were 0.25 to 1.0 eV too low, and Fe's mean surface energy matched measurement; other magnets' are untested."}, "notes": ["The slab was started in the crystal's magnetic order, and no other was tried at the face.", "The surface stress is rough: in our test on one face of a metal, it went from 0.8 to 1.9 N/m with the mesh and the thickness.", "The moments are sizes, for each element's outermost atoms, however deep those lie. Each is within a sphere whose radius is about 0.4 of its atom's shortest bond, so a change in that bond at the face changes the value by that alone.", "The cut isn't flat, but goes round some atoms.", "The cut breaks 11.2 Lu–O (2.14 to 2.41 Å) and 8.4 V–O (1.93 Å) bonds per nm², for the two new faces together.", "The slab's two sides differ, so its energy and stress are their means, and any pair of numbers is in the order of the terminations.", "The slab's atoms weren't shaken in DFT, so any distortion that orders the orbitals at the face may have been missed. In our tests with a U on six faces whose ions have a choice of orbitals, shaking lowered two surface energies, by 12 and 23%.", "The slab is bare and stoichiometric. A learned potential (PET-OMat) chose its cut and starting positions, from which r²SCAN relaxed it, with its middle held. A reconstruction may have been missed, and no other thickness was tried.", "The remaining notes are on the crystal's structure and ground state.", "Without a U, r²SCAN can turn an insulating oxide or halide with moments into a metal.", "r²SCAN can give a metal moments that are too large, or that the real one lacks, and can choose the wrong order."], "caution": "Some of these results are doubtful; see the notes after them.", "structure": {"origin_choice": 2, "cell": {"a": 9.899}, "sites": [["Lu", "16c", 0, 0, 0], ["V", "16d", 0.5, 0.5, 0.5], ["O", "8a", 0.125, 0.125, 0.125], ["O", "48f", 0.418, 0.125, 0.125]], "relaxed_in": "r²SCAN", "starting_structure": "a calculated one from the Materials Project", "slab": {"atoms": 110, "thickness_A": 11.4, "surface_cell": {"a": 7.0, "b": 15.65, "gamma": 77.1}}}, "values": {"mean_surface_energy_J_per_m2": 1.11, "work_function_eV": [4.56, 3.67], "mean_tensile_surface_stress_averaged_over_directions_N_per_m": 1.6, "outer_atoms_move_out_from_slab_middle_A": [{"O": -0.09}, {"O": 0.07, "Lu": -0.09, "V": -0.12}], "moment_within_spheres_of_topmost_atoms_μB": [{"V": {"least": 0.03, "greatest": 1}}, {"V": 0.75}], "their_moment_within_spheres_in_the_crystal_μB": [{"V": 0.83}, {"V": 0.83}]}, "ground_state": {"method": "r²SCAN", "program": "dft", "energy_above_hull_meV_per_atom": 45, "magnetic_order": "ferromagnetic"}, "notes_on_the_results": {"notes": ["In r²SCAN+U (U = 1 eV on V) the crystal has a gap of 0.55 eV. Here it's relaxed and cut without the U, since our slabs can't be started from the orbitals that it fills with one. The slab's d or f electrons may still have settled in other orbitals than the crystal's, which isn't checked directly.", "Another cut of this face gives 1.11 J/m², as the mean of its two sides.", "The remaining notes are on the crystal's structure and ground state.", "Learned potentials relaxed some other structures of this formula and put them higher, and DFT didn't calculate them, so one may still be lower.", "The V ions lie on a symmetry axis and, by a rough count from the net moment, may have their d level partly filled, and no run started from a Jahn–Teller distortion that alternates from ion to ion. So r²SCAN could have missed a gap that needs such a distortion, or an order of the orbitals or charges."]}, "run_times": {"this_property": ["The learned potential PET-OMat, first guess at the structure, which DFT may not use (22 atoms): 9 s on 4 vCPUs (AMD EPYC).", "The learned potential PET-OMat, screening and relaxations of candidate slabs, 5 runs: from 7 s (at most 96 atoms) to 3.7 min (at most 96 atoms, 4 faces) on 16 vCPUs (AMD EPYC), summing to 11 min.", "r²SCAN relaxation in a fixed cell, 2 runs (spin-polarised, cell with vacuum): 99 min (66 atoms, 24 k-points, 11 steps) and 3.2 h (88 atoms, 18 k-points, 13 steps) on 16 vCPUs.", "r²SCAN relaxation in a fixed cell, 2 runs (110 atoms, 18 k-points, spin-polarised, cell with vacuum): 2.3 h (8 steps) and 2.7 h (11 steps) on 32 vCPUs (Intel Xeon).", "r²SCAN single point, 4 runs (spin-polarised): from 13 min (44 atoms, 480 k-points) to 87 min (110 atoms, 32 k-points, cell with vacuum) on 32 vCPUs, summing to 3.4 h.", "r²SCAN single point, 3 runs (spin-polarised): from 5.1 min (22 atoms, 912 k-points) to 35 min (66 atoms, 48 k-points, cell with vacuum) on 16 vCPUs, summing to 49 min.", "Together these used 363 vCPU-hours.", "These runs were for 4 cuts of its faces together."]}}